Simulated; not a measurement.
{"material": "amorphous SiO₂/largely crystalline HfO₂ with an oxide layer of 75% Ba and 25% Tb", "family": "dipole layers between amorphous silica and largely crystalline hafnia", "design": {"dopant": "Tb", "codopant": "Ba", "share": 75}, "added_cations_1e14_per_cm2": {"Ba": 5.44, "Tb": 1.81}, "method": "Learned potentials made this structure. NEP89 quenched the two films, and PET-MAD relaxed them, and then, with every mass set to 25 u, melted the middle of the stack at 5000 K, held it at 3200 K for 4.5 ps, cooled it to 1400 K in 9 ps and then to 100 K, and relaxed it. r²SCAN in our DFT code at 500 eV (PAW, Γ point, dipole correction) then relaxed it for up to 12 steps, towards 0.12 eV/Å. Atoms tagged 0 stayed where the potentials put them, and those tagged 2 moved as one body. The undoped stacks' and crystalline oxides' values were calculated beforehand in our DFT code, with the same PAW files. A threshold shift is the vacuum step of a blank, which is the same stack with a layer of HfO₂, less this stack's. The learned potential is poor for open 4f shells, so it melted Y in place of Tb, and only the DFT relaxation tells the two apart. There Tb is trivalent, with its 4f electrons held in the core, so their levels are left out of the gap.", "check_against_measurements": "This method missed its check: for six elements, differences between mean shifts were 0.32 V off, where 0.25 was allowed and predicting no change gives 0.44. That supports a large change's direction, and not its size. The other quantities are unchecked. No measured shift was compared for Ba. No measured shift was compared for Tb.", "limits": "There is no silicon channel, gate metal or fixed charge, and the layer was put at the interface by hand. The potentials have no explicit long-range electrostatics. PET-MAD's energies favour large dipoles more than r²SCAN's do, so it probably exaggerates differences between layers. The slab's free faces can set its gap. The melt's height is fixed by an assumed volume for each oxide, which the added thickness mostly repeats.", "note": "This is one small glass. Its step scatters from glass to glass by 0.6 to 1.2 V, depending on the layer, so only the mean of many is a prediction. A state's shares are as our DFT code divides it among the atoms, and another division would give other shares.", "caution": "Some of these results are doubtful; see the notes after them.", "zero_of_the_shifts": "The blank only adds HfO₂ to HfO₂, which should shift nothing, yet its vacuum step lies 0.26 ± 0.05 V from that of the stack with no layer, for an unknown cause. So the zero of these shifts is unsure by about that much, and those from the blank were mostly more negative than the measured ones.", "threshold_shift_of_all_cells_V": {"mean": -1.059, "standard_error": 0.084, "cells": 127, "mean_from_the_stack_with_no_layer": -0.798}, "r2SCAN": {"vacuum_step_hafnia_less_silica_eV": -0.855, "slab_gap_eV": 3.68, "highest_filled_state_shares": {"O": 0.95, "Si": 0.03, "Hf": 0.0, "Ba": 0.01, "Tb": 0.0}, "lowest_empty_state_shares": {"O": 0.46, "Si": 0.03, "Hf": 0.13, "Ba": 0.36, "Tb": 0.02}, "threshold_shift_V": -0.568, "largest_force_left_eV_per_angstrom": 0.418, "dopants": {"Ba": {"effective_coordination_number": 5.58, "oxygen_bond_angstrom": 2.757, "share_of_its_oxygens_on_Si": 0.6, "share_of_its_oxygens_on_Hf": 0.6}, "Tb": {"effective_coordination_number": 4.94, "oxygen_bond_angstrom": 2.292, "share_of_its_oxygens_on_Si": 0.64, "share_of_its_oxygens_on_Hf": 0.36}}, "Si_O_Si_bridges": 39, "oxygens_on_one_Si": 18, "O_O_bonds": 0}, "structure_from_the_learned_potentials": {"cell_angstrom": [10.5, 10.5, 30.0], "elements": "O O Si O O O O O O Si Si O Si Si Si O O O Si O O O Si O O O Si Si O O Si O O O Si O Si O O Si O O O O O Si O Si O Si Si O O Si Si Si O O O O O Si O O O O Si Si O O O O Hf Hf O Hf O O Hf O Hf O O Hf Hf O Hf O Hf O O O O O O Hf O O O O O Hf O Hf O O Hf Hf O O Hf O O O O O O O O O Hf O O O O Hf O O Hf Hf Hf O O Hf O Hf Hf O O O O O Hf O Ba O Tb Ba O Tb Ba Ba O O O Ba O Ba O O O", "tags": "10000100011111010100010000011110100100011101110110011100100100010010101011121212111122212122221111112211112121212221212212112212111122222222112211111111111111111", "positions_angstrom": [[5.289, 4.113, 10.351], [2.27, 1.735, 8.588], [4.449, 5.534, 6.39], [8.019, 7.15, 5.398], [8.524, 3.012, 6.622], [10.305, 4.865, 10.946], [5.318, 6.712, 5.649], [0.569, 9.319, 8.838], [6.514, 10.289, 7.888], [3.071, 0.826, 9.71], [3.767, 9.178, 13.674], [5.769, 8.642, 9.871], [0.969, 1.224, 11.934], [0.742, 8.686, 12.85], [6.81, 8.898, 8.705], [6.101, 2.44, 12.215], [5.598, 1.404, 6.025], [8.346, 8.954, 9.338], [6.651, 0.181, 6.29], [6.735, 7.722, 7.595], [9.37, 0.597, 8.041], [2.228, 8.573, 13.624], [8.494, 4.187, 7.735], [1.124, 5.967, 8.513], [9.398, 8.479, 7.088], [2.342, 7.92, 7.366], [1.857, 1.486, 7.0], [9.752, 3.437, 10.424], [4.468, 1.491, 10.231], [3.605, 3.16, 12.033], [7.739, 2.225, 12.339], [7.057, 4.287, 8.435], [1.419, 2.3, 13.126], [2.818, 5.676, 6.296], [5.484, 4.293, 8.78], [0.449, 10.361, 12.685], [4.62, 2.615, 6.523], [8.17, 0.663, 5.853], [8.886, 5.684, 7.318], [5.057, 7.952, 11.239], [3.843, 6.995, 10.825], [8.109, 0.725, 12.074], [1.88, 10.378, 6.768], [4.855, 8.174, 14.402], [0.066, 2.104, 10.894], [2.578, 3.568, 13.194], [4.791, 5.529, 7.985], [0.669, 4.806, 17.394], [6.389, 7.301, 11.911], [1.972, 9.331, 8.001], [1.638, 6.504, 7.047], [8.28, 3.318, 11.151], [0.664, 3.316, 17.945], [4.901, 2.732, 11.211], [9.27, 1.555, 6.718], [6.573, 7.714, 5.976], [3.65, 10.491, 14.628], [0.367, 1.914, 6.441], [4.869, 4.063, 5.79], [4.795, 8.584, 16.932], [4.868, 2.918, 8.124], [9.285, 6.987, 6.436], [3.149, 9.836, 8.993], [8.29, 2.806, 13.781], [9.59, 3.572, 8.763], [6.321, 9.27, 5.503], [5.305, 7.496, 15.826], [9.541, 9.507, 8.344], [2.205, 0.698, 11.058], [3.066, 2.214, 6.203], [4.463, 9.221, 12.181], [0.346, 6.641, 6.045], [7.796, 2.304, 15.764], [8.326, 4.492, 20.487], [9.468, 7.515, 17.371], [3.052, 0.724, 23.065], [6.68, 0.371, 20.893], [8.301, 9.816, 22.586], [3.313, 1.684, 19.194], [6.55, 7.411, 24.6], [9.901, 1.913, 18.911], [6.915, 7.257, 15.861], [9.912, 5.872, 20.943], [6.53, 1.49, 19.116], [10.051, 5.972, 23.076], [3.047, 4.598, 24.55], [8.304, 3.307, 24.173], [8.254, 5.549, 18.744], [4.802, 8.559, 24.171], [7.725, 8.133, 19.81], [1.302, 7.088, 22.784], [4.8, 1.842, 22.78], [4.802, 7.09, 22.782], [3.049, 9.848, 24.533], [10.232, 8.704, 20.31], [8.433, 9.848, 20.503], [0.734, 5.816, 18.716], [4.526, 6.081, 15.916], [1.29, 0.876, 18.827], [10.029, 5.147, 16.295], [10.05, 7.41, 24.599], [3.051, 5.971, 23.077], [10.207, 3.4, 20.376], [1.251, 4.704, 20.461], [6.865, 0.596, 15.169], [10.05, 0.69, 20.861], [6.55, 5.974, 23.074], [3.888, 4.307, 16.581], [10.055, 2.157, 24.593], [2.392, 8.702, 19.331], [8.301, 8.562, 24.171], [6.326, 2.062, 17.198], [8.306, 4.566, 22.594], [1.305, 1.842, 22.774], [1.297, 9.813, 22.586], [5.096, 2.646, 19.963], [6.554, 9.854, 24.542], [4.823, 0.364, 18.639], [4.807, 9.814, 22.587], [10.056, 4.6, 24.551], [1.349, 9.957, 20.374], [3.051, 2.154, 24.6], [6.466, 5.354, 20.876], [3.006, 0.55, 20.908], [4.797, 4.564, 22.594], [4.801, 3.307, 24.175], [4.479, 4.934, 18.398], [6.552, 4.6, 24.545], [4.599, 4.565, 20.326], [8.156, 5.947, 16.778], [9.449, 7.206, 19.274], [2.695, 3.404, 20.079], [8.3, 7.09, 22.782], [10.053, 0.722, 23.067], [6.551, 2.16, 24.596], [1.302, 8.557, 24.171], [6.551, 0.725, 23.068], [3.054, 7.408, 24.602], [10.051, 9.852, 24.542], [8.303, 1.841, 22.78], [3.041, 5.809, 20.94], [8.363, 0.43, 18.82], [1.304, 3.306, 24.172], [1.302, 4.562, 22.591], [2.162, 7.769, 17.03], [2.083, 5.108, 16.652], [5.078, 0.366, 16.326], [4.877, 8.653, 20.116], [3.484, 2.298, 17.206], [1.835, 6.174, 10.646], [7.627, 9.268, 13.49], [1.399, 1.585, 15.736], [10.079, 8.039, 13.761], [9.407, 1.838, 16.809], [1.892, 4.954, 12.767], [10.08, 5.339, 13.646], [7.428, 4.306, 16.022], [8.054, 6.307, 10.407], [0.791, 7.83, 11.478], [3.168, 3.487, 14.7], [7.982, 2.882, 19.424]]}, "structure_after_r2SCAN": {"cell_angstrom": [10.5, 10.5, 30.0], "elements": "O O Si O O O O O O Si Si O Si Si Si O O O Si O O O Si O O O Si Si O O Si O O O Si O Si O O Si O O O O O Si O Si O Si Si O O Si Si Si O O O O O Si O O O O Si Si O O O O Hf Hf O Hf O O Hf O Hf O O Hf Hf O Hf O Hf O O O O O O Hf O O O O O Hf O Hf O O Hf Hf O O Hf O O O O O O O O O Hf O O O O Hf O O Hf Hf Hf O O Hf O Hf Hf O O O O O Hf O Ba O Tb Ba O Tb Ba Ba O O O Ba O Ba O O O", "tags": "10000100011111010100010000011110100100011101110110011100100100010010101011121212111122212122221111112211112121212221212212112212111122222222112211111111111111111", "positions_angstrom": [[5.273, 4.1, 10.346], [2.27, 1.735, 8.588], [4.449, 5.534, 6.39], [8.019, 7.15, 5.398], [8.524, 3.012, 6.622], [10.088, 4.782, 10.998], [5.318, 6.712, 5.649], [0.569, 9.319, 8.838], [6.514, 10.289, 7.888], [3.056, 0.812, 9.703], [3.285, 9.178, 13.148], [5.758, 8.524, 9.811], [0.845, 1.178, 11.784], [0.299, 8.693, 12.641], [6.81, 8.898, 8.705], [5.924, 2.424, 12.236], [5.598, 1.404, 6.025], [8.339, 8.98, 9.336], [6.651, 0.181, 6.29], [6.735, 7.722, 7.595], [9.37, 0.597, 8.041], [1.914, 8.359, 12.77], [8.494, 4.187, 7.735], [1.124, 5.967, 8.513], [9.398, 8.479, 7.088], [2.342, 7.92, 7.366], [1.857, 1.486, 7.0], [9.616, 3.353, 10.406], [4.462, 1.451, 10.191], [3.394, 3.128, 11.794], [7.544, 2.063, 12.313], [7.057, 4.287, 8.435], [1.178, 2.305, 12.96], [2.818, 5.676, 6.296], [5.484, 4.293, 8.78], [0.148, 10.338, 12.406], [4.62, 2.615, 6.523], [8.17, 0.663, 5.853], [8.886, 5.684, 7.318], [4.918, 7.898, 11.117], [3.681, 6.969, 10.689], [7.809, 0.522, 12.161], [1.88, 10.378, 6.768], [4.21, 8.205, 14.081], [-0.011, 2.017, 10.699], [2.388, 3.504, 12.983], [4.791, 5.529, 7.985], [-0.433, 4.775, 17.012], [6.177, 7.265, 11.932], [1.972, 9.331, 8.001], [1.638, 6.504, 7.047], [8.161, 3.062, 11.105], [-0.487, 3.442, 17.889], [4.798, 2.728, 11.153], [9.27, 1.555, 6.718], [6.573, 7.714, 5.976], [2.87, 10.493, 13.959], [0.367, 1.914, 6.441], [4.869, 4.063, 5.79], [3.497, 8.748, 16.509], [4.868, 2.918, 8.124], [9.285, 6.987, 6.436], [3.149, 9.836, 8.993], [8.039, 2.639, 13.782], [9.59, 3.572, 8.763], [6.321, 9.27, 5.503], [4.13, 7.566, 15.586], [9.541, 9.507, 8.344], [2.154, 0.649, 11.027], [3.066, 2.214, 6.203], [4.296, 9.261, 11.86], [0.346, 6.641, 6.045], [6.699, 2.372, 15.44], [7.072, 4.522, 20.075], [8.342, 7.436, 16.841], [1.778, 0.69, 22.617], [5.403, 0.303, 20.44], [7.028, 9.782, 22.138], [2.085, 1.686, 18.794], [5.277, 7.377, 24.152], [8.642, 1.922, 18.693], [5.679, 7.219, 15.91], [8.686, 5.887, 20.446], [5.283, 1.491, 18.713], [8.778, 5.938, 22.628], [1.774, 4.564, 24.102], [7.031, 3.273, 23.725], [7.108, 5.494, 18.284], [3.529, 8.525, 23.723], [6.532, 8.089, 19.279], [0.029, 7.054, 22.336], [3.527, 1.809, 22.332], [3.528, 7.056, 22.334], [1.776, 9.814, 24.085], [8.99, 8.702, 19.833], [7.162, 9.787, 20.051], [-0.316, 5.907, 18.21], [3.153, 6.262, 15.62], [0.034, 0.886, 18.408], [8.902, 4.966, 15.916], [8.776, 7.376, 24.151], [1.778, 5.937, 22.629], [8.91, 3.38, 20.144], [0.002, 4.638, 19.958], [5.84, 0.669, 14.864], [8.78, 0.652, 20.441], [5.277, 5.94, 22.626], [2.93, 4.296, 16.258], [8.782, 2.124, 24.145], [1.136, 8.717, 18.84], [7.028, 8.528, 23.723], [5.104, 2.212, 16.815], [7.033, 4.532, 22.146], [0.032, 1.808, 22.326], [0.024, 9.78, 22.138], [3.86, 2.633, 19.569], [5.28, 9.82, 24.095], [3.59, 0.406, 18.178], [3.534, 9.781, 22.139], [8.783, 4.566, 24.103], [0.109, 9.938, 19.913], [1.778, 2.12, 24.152], [5.219, 5.377, 20.462], [1.767, 0.501, 20.463], [3.524, 4.53, 22.146], [3.528, 3.273, 23.727], [3.409, 4.958, 18.047], [5.279, 4.567, 24.097], [3.348, 4.539, 19.97], [7.02, 5.839, 16.349], [8.274, 7.202, 18.779], [1.502, 3.358, 19.776], [7.027, 7.057, 22.334], [8.78, 0.689, 22.619], [5.278, 2.127, 24.148], [0.028, 8.524, 23.723], [5.278, 0.691, 22.62], [1.781, 7.374, 24.154], [8.778, 9.818, 24.094], [7.03, 1.808, 22.332], [1.757, 5.783, 20.491], [7.109, 0.428, 18.416], [0.031, 3.273, 23.724], [0.028, 4.529, 22.143], [0.936, 7.799, 16.528], [0.92, 4.792, 16.085], [3.894, 0.53, 15.856], [3.617, 8.646, 19.614], [2.183, 2.352, 16.828], [1.614, 6.258, 10.673], [6.998, 9.206, 13.671], [-0.034, 1.769, 15.464], [9.996, 8.258, 13.985], [8.22, 1.986, 16.632], [1.75, 4.934, 12.622], [9.994, 5.486, 13.576], [6.152, 4.32, 15.483], [8.055, 6.455, 10.461], [-0.117, 7.62, 11.448], [3.068, 3.396, 14.429], [6.724, 2.871, 19.101]]}, "notes_on_the_results": {"known_limit": "Where our DFT code holds a lanthanide's 4f shell in the core, it uses pslibrary's PAW files with an added f projector. That projector was set by agreement with VASP, so a repeat in VASP isn't wholly independent. "}, "run_times": ["melt and quench of 2 cells with the learned potential PET-MAD, 64 runs (161 atoms): 2,252 to 5,806 s each on 4 vCPUs (AMD EPYC, Intel Xeon).", "r²SCAN relaxation in our DFT code, 127 runs (161 atoms): 147 to 1,047 s each on 16 vCPUs (AMD EPYC, Intel Xeon).", "HSE06 single point in our DFT code, 4 runs (161 atoms): 501 to 868 s each on 16 vCPUs (AMD EPYC, Intel Xeon)."]}